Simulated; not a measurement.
{"formula": "BaCaGeO4", "space_group": "P2_1/m", "property": "dielectric response", "method": {"name": "r²SCAN perturbation theory, at 0 K", "program": "dft", "known_error": "In our tests against measurements, in r²SCAN, electronic permittivities of main-group and closed-shell compounds were typically 4% too high (65 crystals)."}, "notes": ["The indices and the reflectance, at normal incidence, hold well below the gap and above the vibrations, and the polarisability is by Clausius and Mossotti's relation. A single permittivity is a mean over directions, and the single index and the reflectance follow from the mean electronic permittivity. The principal indices are listed lowest first, and the birefringence is their spread.", "Tensors have x along a and y in the plane of a and b, and a Born tensor is that of the atom at its site's listed position, with a row for each direction of the field. An element's sites are numbered in the structure's order.", "The listed frequencies are harmonic, at Γ and transverse, with each degenerate set given once, and a negative one is imaginary. Stability away from Γ wasn't calculated.", "The remaining notes are on the crystal's structure and ground state.", "The gap in r²SCAN is typically 20 to 30% too narrow, by our tests."], "caution": "Some of these results are doubtful; see the notes after them.", "values": {"static_permittivity": null, "electronic_permittivity": 3.17, "ionic_permittivity": null, "refractive_index": 1.78, "principal_refractive_indices": [1.754, 1.775, 1.812], "birefringence": 0.058, "reflectance_below_the_gap": 0.079, "electronic_polarisability_Å3_per_formula_unit": 11.3, "static_permittivity_tensor": null, "electronic_permittivity_tensor": [[3.16, 0, -0.04], [0, 3.07, 0], [-0.04, 0, 3.27]], "born_charges_e": [{"site": "Ba", "mean": 2.73, "tensor": [[2.42, 0, 0], [0, 2.39, 0], [-0.15, 0, 3.37]]}, {"site": "Ca", "mean": 2.3, "tensor": [[2.52, 0, -0.32], [0, 2.24, 0], [-0.12, 0, 2.14]]}, {"site": "Ge", "mean": 2.83, "tensor": [[2.95, 0, 0.15], [0, 2.85, 0], [0.17, 0, 2.68]]}, {"site": "O1", "mean": -1.98, "tensor": [[-2.29, 0, 0.45], [0, -1.63, 0], [0.63, 0, -2.04]]}, {"site": "O2", "mean": -1.98, "tensor": [[-1.8, 0, -0.39], [0, -1.56, 0], [-0.49, 0, -2.57]]}, {"site": "O3", "mean": -1.95, "tensor": [[-1.9, 0.05, 0.06], [0.05, -2.14, -0.06], [-0.02, -0.03, -1.8]]}], "infrared_active_frequencies_cm-1": [-5, 81, 92, 165, 170, 196, 224, 234, 264, 288, 308, 359, 371, 445, 668, 706, 730, 782], "permittivity_that_each_adds": null, "other_optical_frequencies_cm-1": [84, 84, 102, 111, 136, 145, 169, 183, 194, 237, 256, 277, 315, 335, 376, 402, 441, 673, 710, 727, 764], "highest_polar_longitudinal_frequency_cm-1": 832}, "structure": {"cell": {"a": 5.714, "b": 5.837, "c": 7.109, "beta": 108.07}, "sites": [["Ba", "2e", 0.2133, 0.25, 0.4312], ["Ca", "2e", 0.3042, 0.25, 0.9625], ["Ge", "2e", 0.7536, 0.25, 0.8271], ["O", "2e", 0.9375, 0.25, 0.6685], ["O", "2e", 0.9496, 0.25, 0.0695], ["O", "4f", 0.456, 0.5179, 0.2171]], "relaxed_in": "r²SCAN", "starting_structure": "a calculated one from the Alexandria database"}, "ground_state": {"method": "r²SCAN", "program": "dft", "energy_above_hull_meV_per_atom": 64, "magnetic_order": "none"}, "notes_on_the_results": {"notes": ["The static permittivity is too unsure to count as a result. A polar vibration, at 5i cm⁻¹, is too near zero to tell whether the crystal would distort, since for such a vibration a real frequency under 29 cm⁻¹ can't be told from an imaginary one. From the electrons and the real vibrations alone, the static permittivity would be 16.0 along b, and from 9.62 to 10.7 in the plane of a and c, with a mean of 12.1. That leaves out a polar vibration that came out imaginary or at zero, so a real crystal's value may be far higher for a field along that vibration's dipole.", "The lowest optical vibration's kinetic energy is 61% O and 36% Ca, and the highest one's 90% O.", "By site, the lowest vibration's kinetic energy is 46% O2, 36% Ca and 13% O3.", "The structure's symmetry forbids piezoelectricity."]}, "run_times": {"this_property": ["r²SCAN DFPT Γ-point phonons, permittivity and Born charges with their ground state (14 atoms, 48 k-points, further k-points of its own for the field's response): 41 s on 16 vCPUs (Intel Xeon)."]}}